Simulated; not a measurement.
{"formula": "Cs3Ce2YS6", "space_group": "C2/m", "property": "magnetic ground state among collinear orders", "method": {"name": "r²SCAN+rVV10", "program": "dft", "known_error": "On compounds of Ce, Yb and the actinides in our tests, it told rightly whether a magnet has a net moment or is an antiferromagnet in 29 of 41, and gave moments to 30 of 43 that have no magnetic order. Its competing phases and elements may have used any of our builds. Put on one zero, their energies agreed within 0.13 meV per atom in nine of ten, but about one magnetic run in fifty ended in another state."}, "notes": ["The moments are spins alone, and a site's is that within a sphere whose radius is about 0.4 of its atom's shortest bond.", "r²SCAN leaves the 4f electron of trivalent Ce at the Fermi level, which can make an insulator a metal. A partly filled 4f shell has several states in r²SCAN, and a calculation can end in one that is up to 0.1 eV per atom above the lowest.", "Beside the open 4f shell of trivalent Ce, Eu or Yb, the gap in r²SCAN+rVV10 usually opens at the 4f levels, and was 4 to 8 times too narrow in our tests on five oxides.", "The moment on Ce is the spin alone, without the orbital moment, which opposes the spin and is usually larger."], "caution": "Some of these results are doubtful; see the notes after them.", "structure": {"cell": {"a": 7.261, "b": 12.575, "c": 8.383, "beta": 106.78}, "sites": [["Cs", "2a", 0, 0, 0], ["Cs", "4g", 0, 0.3317, 0], ["Ce", "4h", 0, 0.1665, 0.5], ["Y", "2d", 0, 0.5, 0.5], ["S", "4i", 0.2386, 0, 0.6867], ["S", "8j", 0.2238, 0.3381, 0.6858]], "relaxed_in": "r²SCAN+rVV10", "starting_structure": "a calculated one from the Alexandria database"}, "values": {"magnetic_order": "ferromagnetic", "kind_of_order_is_decided_in_this_method": false, "net_moment_μB_per_formula_unit": 2.0, "magnetisation_T": 0.064, "site_moments_μB": {"Ce": 0.99}}, "ground_state": {"method": "r²SCAN+rVV10", "program": "dft", "energy_above_hull_meV_per_atom": 6}, "notes_on_the_results": {"notes": ["The lowest orders that were compared lie within 1 meV per magnetic atom of each other, so in this method the crystal would order only below about 10 K, if at all, unless other pairs of spins couple more strongly.", "The magnetic order is undecided, since the lowest states are too close to rank with confidence. One of them has opposed spins and no net moment, and the values are for another.", "This is the lowest state found from 13 collinear starts. The gap depends on the order: in r²SCAN+rVV10 and on the same k-points, another state, with opposed spins and no net moment, has a gap that is 0.09 eV wider."]}}